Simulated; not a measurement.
{"material": "A free film of polar orthorhombic (Pca2₁) Hf0.5Zr0.5O2 with (100) faces, 6 layers of cations thick, at its crystal's own lattice, with 1 × (H2O taken up) on each face of the cell", "series": ["A free film of polar orthorhombic (Pca2₁) Hf0.5Zr0.5O2 with (100) faces, 6 layers of cations thick, at its crystal's own lattice, with both faces ended alike. What changes is the ending.", "A free film of a compound in the phase polar orthorhombic (Pca2₁) with (100) faces, 6 layers of cations thick, at its crystal's own lattice, with 1 × (H2O taken up) on each face of the cell. What changes is the compound.", "A free film of Hf0.5Zr0.5O2 with faces that come from the fluorite cube's {100}, 6 layers of cations thick, at its crystal's own lattice, with 1 × (H2O taken up) on each face of the cell. What changes is the phase and its face.", "A free film of polar orthorhombic (Pca2₁) Hf0.5Zr0.5O2 with (100) faces, 6 layers of cations thick, at its crystal's own lattice, with n × (H2O taken up) on each face of the cell. What changes is the number n."], "method": "Plane-wave PAW DFT in VASP 6.6.1, with static nuclei and a 600 eV cutoff, on a neutral periodic film of Zr6Hf6O26H4 with 14 Å of vacuum and a dipole correction. It was cut from the crystal's r²SCAN+rVV10 structure (indexed on a cell of 5.248, 5.039 and 5.061 Å at 90.0°, 90.2° and 90.0°), with a face of 5.039 × 5.061 Å at 90.0°. Hf and Zr fill alternate planes, which cross the film. Energies are on a 2×2 k-mesh that is shifted off Γ. Levels are on a 2×2 one with Γ, which can miss a band's edge, and so are HSE06's energies, as differences from r²SCAN+rVV10's. One-shot HSE06 is HSE06's energy and levels on r²SCAN+rVV10's orbitals, without self-consistency. There is no vibrational energy, substrate or electrode. The learned potential PET-MAD, with an electrostatic term of ours, relaxed 906 arrangements of a face on 1 cut of the crystal, with the inside held, and then 31 whole films. With its steps, r²SCAN+rVV10 relaxed 3 structures, and this is the lowest that keeps the phase. The others ended +0.05 and +0.10 eV from it. No larger cell was searched, and no other phase unless the film fell into it. Every atom was free, with no symmetry. The other functionals' values are single points on that structure and on its crystal's. By our own marks, a film keeps its phase if at most a twentieth of its middle layers' bonds break, as few are new, and as vectors they lie within 0.35 Å of the crystal's on average. A bond that moves by over 1.2 Å counts as broken.", "known_errors": ["r²SCAN+rVV10's adsorption energies of water, with no vibrations, against 10 heats measured on oxides' powders: 39% off on average (our mark is 25%), and 10 are too large in size; the changes between them are 59% off (mark 50%), and 26 of 33 go the right way. This missed our marks.", "r²SCAN+rVV10's adsorption energies of water and ammonia, with no vibrations, against 6 from thermal desorption off single faces of TiO2 and MgO: 24% off on average (our mark is 25%), and 5 are too large in size; the changes between them are 40% off (mark 50%), and 6 of 6 go the right way. This met our marks.", "r²SCAN+rVV10's surface energies with water, against 7 measured on powders: 62% off on average (our mark is 25%), and 0 are too large in size; the changes between them are 92% off (mark 50%), and 13 of 17 go the right way. This missed our marks.", "The crystals' ionisation energies in HSE06, one-shot or self-consistent, against 9 from photoemission on oxides and GaN: 7% off on average (our mark is 10%), and 3 are too large in size; the changes between them are 71% off (mark 50%), and 24 of 27 go the right way. This missed our marks.", "A search with twice the effort, from another seed, found a lower form, by over 0.02 J/m², in 3 of 34 films with an ending or moved ions that keep their phase. The largest gain was 0.09 J/m², or 8% of their mean surface energy.", "The records give the forms so found, but a film with no such start may have missed as much.", "With hydrogen on the faces, the levels depend on which of several nearly tied arrangements is lowest. In 33 of our first 94 watered films with several forms, those within 0.1 eV of each other differed by over 0.5 eV in the vacuum's step, and by up to 1.9 eV, or 30% of an ionisation energy.", "In PBEsol, Quantum ESPRESSO's energies for each area differ from VASP's by 1.1% on average, in 82 of our bare films.", "On average over the 306 of our bare Hf0.5Zr0.5O2 films that had both, one-shot HSE06 differs from self-consistent HSE06 by 0.2% in the energy for each area, +0.05 eV (+0.6%) in the ionisation energy and +0.13 eV (+2.4%) in the gap."], "doubts": ["Some of these results are doubtful; see the notes after them."], "thickness_at_the_crystal's_density_nm": 1.57, "r²SCAN+rVV10_phase": "Of the 42 bonds that its middle has as cut, it has broken 0, and it has made 0 new. As vectors they lie 0.04 Å from the crystal's. The coordination there is 6.7. So it keeps its phase.", "energies": {"about": "The film's energy over that of its crystal and the gases, for the area of its two faces, so it's their mean. The cell takes up 2 H2O, as free molecules at 0 K.", "surface_energy_J_per_m2": {"r²SCAN+rVV10": 0.558, "r²SCAN": 0.408, "PBEsol": 0.35, "LDA": 0.292, "one-shot HSE06": 0.394, "HSE06": 0.39, "spread_as_percent_of_the_main_value": 48}, "the_compound's_usual_phase": "monoclinic (P2₁/c)", "the_film's_energy_over_that_phase's_crystal_and_the_gases_meV_per_cation": {"r²SCAN+rVV10": 186.8, "r²SCAN": 162.9, "PBEsol": 148.0, "LDA": 120.7, "one-shot HSE06": 170.7, "HSE06": 170.0}, "its_own_crystal's_part_of_that_meV_per_cation": {"r²SCAN+rVV10": 38.7, "r²SCAN": 54.6, "PBEsol": 55.2, "LDA": 43.3, "one-shot HSE06": 66.1, "HSE06": 66.5}, "coverage": "3.92 × (H2O taken up) per nm²", "energy_of_the_change_from_the_bare_film_eV": {"for": "each (H2O taken up)", "r²SCAN+rVV10": -2.094, "r²SCAN": -1.9, "PBEsol": -1.901, "LDA": -2.436, "one-shot HSE06": -1.683, "HSE06": -1.685, "methods_agree_on_the_sign": "yes"}}, "r²SCAN+rVV10_stress": {"about": "The film's stress beyond its crystal's, as the mean of its two faces. It's positive where a face would shrink, and x is along the cell's first axis.", "surface_stress_N_per_m": {"xx": -0.78, "yy": -0.88, "xy": -1.79}}, "r²SCAN+rVV10_polarisation": {"the_crystal's_bound_charge_by_formal_charges": "0.04 e on each face of the cell (3 μC/cm²), positive on the top", "cations'_mean_shift_against_the_anions_along_x_y_and_the_normal_A": {"in_the_crystal": [0.0, -0.288, 0.015], "in_the_film's_middle": [0.002, -0.279, 0.006]}, "about_that_shift": "The film's is the crystal's, plus the mean change in each middle cation's offset from the centre of the 8 anions that are its nearest in the unstrained crystal.", "that_shift_in_the_middle_along_the_crystal's_as_percent_of_it": 97}, "levels_eV": {"the_top's_vacuum_over_the_bottom's": {"r²SCAN+rVV10": -0.21, "r²SCAN": -0.21, "PBEsol": -0.18, "LDA": -0.18, "HSE06": -0.21}, "about_the_edges": "Against the vacuum beside each face. The film's own edges are its last filled and first empty levels, wherever in the film they lie. The crystal's edges are those of the bulk, placed by the mean potential at the middle layers' cations, so they leave out surface states and confinement.", "the_film's_own_edges": {"r²SCAN+rVV10": {"top": {"ionisation_energy": 6.91, "electron_affinity": 2.52}, "bottom": {"ionisation_energy": 7.11, "electron_affinity": 2.72}, "gap": 4.39}, "one-shot HSE06": {"top": {"ionisation_energy": 7.69, "electron_affinity": 2.05}, "bottom": {"ionisation_energy": 7.9, "electron_affinity": 2.25}, "gap": 5.64}, "HSE06": {"top": {"ionisation_energy": 7.66, "electron_affinity": 2.13}, "bottom": {"ionisation_energy": 7.87, "electron_affinity": 2.34}, "gap": 5.53}}, "the_crystal's_edges": {"r²SCAN+rVV10": {"top": {"ionisation_energy": 7.08, "electron_affinity": 2.6}, "bottom": {"ionisation_energy": 7.29, "electron_affinity": 2.81}, "gap": 4.49}, "one-shot HSE06": {"top": {"ionisation_energy": 7.83, "electron_affinity": 2.13}, "bottom": {"ionisation_energy": 8.04, "electron_affinity": 2.34}, "gap": 5.71}, "HSE06": {"top": {"ionisation_energy": 7.84, "electron_affinity": 2.22}, "bottom": {"ionisation_energy": 8.05, "electron_affinity": 2.43}, "gap": 5.62}}, "change_in_the_crystal's_ionisation_energy_from_the_bare_film_as_the_faces'_mean": {"r²SCAN+rVV10": -0.69, "one-shot HSE06": -0.7, "HSE06": -0.69, "methods_agree_on_the_sign": "yes"}}, "r²SCAN+rVV10_structure": {"about": "Coordinations are Hoppe's effective ones, with their weighted bond lengths. An anion's charge is Bader's, with its hydrogens'. A face's anions are those down to 1.2 Å under its outer layer of cations.", "space_group_within_0.05_A": "P1", "its_cut_leaves_two_like_faces": true, "the_crystal": {"coordination": 6.8, "bond_A": 2.139, "bader_charge_e": 2.67, "anions": ["4 O on 3 cations at 2.11 Å, -1.33 e", "4 O on 4 cations at 2.18 Å, -1.34 e"]}, "layers_of_cations_from_the_top": {"coordination": [6.2, 6.6, 6.7, 6.7, 6.6, 6.1], "bond_A": [2.112, 2.133, 2.137, 2.137, 2.132, 2.108], "bader_charge_e": [2.65, 2.67, 2.67, 2.67, 2.67, 2.65]}, "spacings_between_them_A": [2.627, 2.633, 2.631, 2.635, 2.625], "their_changes_from_the_crystal's_percent": [0.1, 0.3, 0.3, 0.4, 0.0], "each_face's_anions_and_any_foreign_ones_inside": {"top": ["1 O on 2 cations at 2.00 Å, -1.25 e", "1 O on 3 cations at 2.14 Å, -1.35 e", "2 OH on 2 cations at 2.15 Å, -0.68 e"], "bottom": ["1 O on 2 cations at 2.00 Å, -1.24 e", "1 O on 3 cations at 2.14 Å, -1.35 e", "2 OH on 2 cations at 2.16 Å, -0.68 e"]}, "cell_A": [[5.039, 0.0, 0.0], [0.0, 5.061, 0.0], [0.0, 0.0, 30.7]], "fractional_positions": {"H": "0.6809 0.3275 0.7725; 0.1921 0.6846 0.7530; 0.1865 0.2042 0.2474; 0.6789 0.8494 0.2275", "O": "0.5610 0.4307 0.7553; 0.4371 0.9291 0.7483; 0.0564 0.5581 0.7427; 0.9227 0.0813 0.6973; 0.4550 0.4836 0.6736; 0.4670 0.9856 0.6655; 0.9317 0.5808 0.6532; 0.0657 0.0875 0.6063; 0.5402 0.4722 0.5893; 0.5355 0.9767 0.5817; 0.0704 0.5835 0.5657; 0.9331 0.0873 0.5196; 0.4604 0.4755 0.5040; 0.4605 0.9790 0.4967; 0.9274 0.5855 0.4794; 0.0634 0.0891 0.4334; 0.5330 0.4776 0.4190; 0.5375 0.9808 0.4114; 0.0681 0.5900 0.3928; 0.9331 0.0922 0.3461; 0.4661 0.4899 0.3352; 0.4532 0.9950 0.3270; 0.9157 0.5899 0.3018; 0.0488 0.0794 0.2574; 0.4380 0.4446 0.2521; 0.5589 0.9503 0.2450", "Hf": "0.2774 0.2262 0.7165; 0.7365 0.2328 0.6344; 0.2685 0.2249 0.5484; 0.7295 0.2279 0.4627; 0.2646 0.2309 0.3772; 0.7065 0.2400 0.2886", "Zr": "0.7092 0.7304 0.7122; 0.2638 0.7247 0.6231; 0.7332 0.7266 0.5376; 0.2649 0.7283 0.4519; 0.7373 0.7406 0.3658; 0.2724 0.7370 0.2833"}}, "notes_on_the_results": {"doubts": ["The bare film that its change counts from is only metastable, 0.04 J/m² over one that has left the phase, in r²SCAN+rVV10."]}, "run_times": ["a crystal's r²SCAN+rVV10 relaxation in VASP, with steps from PET-MAD, 2 runs (12 atoms): 255 to 281 s each on 16 vCPUs (AMD EPYC, Intel Xeon).", "a search of the faces with the learned potential PET-MAD, 5 runs (36 to 42 atoms): 199 to 546 s each on 16 vCPUs (AMD EPYC, Intel Xeon).", "a film's r²SCAN+rVV10 relaxation in VASP, with steps from PET-MAD, 5 runs (36 to 42 atoms): 528 to 745 s each on 16 vCPUs (AMD EPYC, Intel Xeon).", "relaxations with the learned potential PET-MAD, 3 runs (36 to 42 atoms): 28 to 48 s each on 8 vCPUs (Intel Xeon).", "a film's single points in VASP, in r²SCAN+rVV10, r²SCAN, PBEsol and the LDA, with Bader's charges by critic2, 2 runs (36 to 42 atoms): 488 to 738 s each on 16 vCPUs (AMD EPYC).", "a film's one-shot HSE06 single point in VASP, after one in r²SCAN+rVV10, 2 runs (36 to 42 atoms): 352 to 518 s each on 16 vCPUs (AMD EPYC).", "a film's HSE06 single point in VASP, after one in r²SCAN+rVV10, 2 runs (36 to 42 atoms): 1,780 to 4,927 s each on 32 vCPUs (AMD EPYC, Intel Xeon).", "a crystal's single points in VASP, in r²SCAN+rVV10, r²SCAN, PBEsol and the LDA, with Bader's charges by critic2 (12 atoms): 170 s on 8 vCPUs (AMD EPYC).", "a crystal's one-shot HSE06 single point in VASP, after one in r²SCAN+rVV10, 3 runs (12 atoms): 130 to 210 s each on 8 vCPUs (AMD EPYC).", "a crystal's HSE06 single point in VASP, after one in r²SCAN+rVV10 (12 atoms): 836 s on 16 vCPUs (AMD EPYC).", "a crystal's single points in VASP, in r²SCAN+rVV10, r²SCAN, PBEsol and the LDA, with Bader's charges by critic2, 2 runs (12 atoms): 169 to 322 s each on 16 vCPUs (AMD EPYC).", "a crystal's HSE06 single point in VASP, after one in r²SCAN+rVV10, 2 runs (12 atoms): 929 to 1,161 s each on 32 vCPUs (AMD EPYC).", "a molecule's r²SCAN+rVV10 relaxation in VASP, and its single points in the other functionals (3 atoms): 457 s on 16 vCPUs (AMD EPYC)."]}